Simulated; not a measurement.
{"formula": "CaBi2PtO6", "space_group": "R3", "property": "large polarons", "method": {"name": "r²SCAN, by Fröhlich's model and Feynman's solution of it, from the band masses, the Born charges and the vibrations at Γ", "program": "dft", "known_error": "In our tests on six simple semiconductors and halides, the electrons' coupling lay within 20% of the value that follows from measurements in five (listed by Devreese, arXiv:cond-mat/0004497) and was half of it in CuCl (whose measured phonon we took from memory), and holes, edges of d or f bands and compounds of Pb, Bi or Po weren't tested."}, "notes": ["Spin–orbit coupling is left out. Where an edge is made of the levels of Bi or Pt, other than s levels, it can change that carrier's mass severalfold, and the other values change with the mass.", "Masses are in electron masses, at the polar phonons' energy from each band edge, and α is the Fröhlich coupling. The model leaves out short-range forces, which can trap a carrier whatever its α.", "Here k is in the reciprocal vectors of the cell that is given.", "The remaining notes are on the crystal's structure and ground state.", "In our tests on compounds of Rh, Ir, Pd, Pt or Au with oxygen or a halogen, the gap in r²SCAN was typically 30 to 50% narrower than HSE06's, which may itself be too wide.", "With spin–orbit coupling a gap in r²SCAN is usually too narrow, so it needn't be nearer the real one than the gap without."], "caution": "Some of these results are doubtful; see the notes after them.", "values": {"electron_frohlich_coupling": 2.45, "electron_polaron_binding_meV": 97, "electron_polaron_mass_m_e": 1.2, "hole_frohlich_coupling": 3.61, "hole_polaron_binding_meV": 145, "hole_polaron_mass_m_e": 3.7, "mean_longitudinal_polar_phonon_meV": 38}, "structure": {"cell": {"a": 5.812, "c": 14.551}, "sites": [["Ca", "3a", 0, 0, 0], ["Bi", "3a", 0, 0, 0.2181], ["Bi", "3a", 0, 0, 0.7251], ["Pt", "3a", 0, 0, 0.5145], ["O", "9b", 0.0073, 0.412, 0.7774], ["O", "9b", 0.0473, 0.7636, 0.6014]], "relaxed_in": "r²SCAN", "starting_structure": "a calculated one from the Alexandria database"}, "ground_state": {"method": "r²SCAN", "program": "dft", "energy_above_hull_meV_per_atom": 60, "magnetic_order": "none"}, "notes_on_the_results": {"notes": ["ε∞ is 6.20 and ε₀ is 52.1, and 1/ε∞ − 1/ε₀, as a mean over directions, is 0.141. The longitudinal polar modes that screen most lie between 11 and 81 meV. One mean stands for them only roughly.", "Electrons, at the zone-boundary point k = (0, 0.5, 1): the conductivity mass is 0.75, and α uses ⟨√m⟩² = 0.77. Summed over the polar modes, α is 2.45, and with a mean phonon of 38 meV the length √(ħ/2mω) is 11.4 Å. The polaron is bound by 97.2 meV, and its mass is 1.2.", "Holes, at the zone-boundary point k = (0, 0, 1.5): the conductivity mass is 1.6, and α uses ⟨√m⟩² = 1.6. Summed over the polar modes, α is 3.61, and with a mean phonon of 38 meV the length √(ħ/2mω) is 7.8 Å. The polaron is bound by 145 meV, and its mass is 3.7. Another valley at a point near k = (0.03, 0.46, 0.68), 0.09 eV further from the gap, is left out.", "The stiffness against its softest strain is too small, or too uncertain, to tell whether the structure is mechanically stable."]}, "run_times": {"this_property": ["r²SCAN DFPT Γ-point phonons, permittivity and Born charges with their ground state (10 atoms, 5×5×5 k-mesh, further k-points of its own for the field's response): 38 s on 16 vCPUs (Intel Xeon).", "r²SCAN DFPT Γ-point phonons with their ground state (10 atoms, 432 k-points): 1.7 min on 16 vCPUs (Intel Xeon).", "r²SCAN single point with band energies (10 atoms, 4×4×4 k-mesh, bands at 189 k-points): 16 s on 16 vCPUs (Intel Xeon).", "r²SCAN single point with band energies, 4 runs (10 atoms, 4×4×4 k-mesh): from 10 s (bands at 1 k-point) to 35 s (bands at 77 k-points) on 4 vCPUs (Intel Xeon), summing to 78 s.", "Together these used 47 vCPU-minutes."]}}